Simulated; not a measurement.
{"formula": "Sr3In2O6", "space_group": "I4/mmm", "property": "orbital make-up of the electronic states", "method": {"name": "r²SCAN, with Löwdin's projections of the states", "program": "our DFT code", "known_error": "In our tests on 61 crystals, our DFT code and VASP agreed within 0.05 eV on a centre and 1 point on a share nine times in ten, but another choice of orbitals often changes a share by 10 to 60% of itself, and typically moves a centre by 0.1 eV, or by 0.3 for an early metal's d and 0.7 for a metal's p."}, "notes": ["Our DFT code projects the states on free atoms' orbitals, made orthogonal by Löwdin's method, and our own script averages over energy, so counts and shares are approximate.", "A shell's centre is the mean energy of the middle 80% of its filled states, over all its element's atoms, and its marks are the means around their 10% and 90% points. Its count includes its share of the bonds, so a formally empty shell has one too.", "What a shell has below the lowest energy that is counted, as in the 2s bands of N, O and F, is left out, so its count can be short.", "Energies are from the valence-band top, and states are counted down to −12 eV, or −17 for In 5s. A shell may have gaps between its marks, so its centre is a mean and needn't be a level. Weight in a distant band can pull a mark far out, and the centre too.", "The shares of the highest filled and the lowest empty state are means over any states that are degenerate with them. Those within 0.3 eV can differ, since a flatter band nearby can outweigh that state.", "The empty d shell of Sr is projected on for the shares, and not for the counts.", "The d shell of Sr is wide enough to take in part of the neighbours' states, so its weight in the filled states can be too high.", "These states are calculated without spin–orbit coupling, which would split In 5p.", "The remaining notes are on the crystal's structure and ground state.", "The gap of an oxide of Zn, Cd, In or tetravalent Sn in r²SCAN is often half the real one."], "caution": "Some of these results are doubtful; see the notes after them.", "values": {"filled_shells": {"In 5s": {"electrons_per_atom": 0.6, "centre_eV": -5.18, "lower_mark_eV": -7.3, "upper_mark_eV": -3.6}, "In 5p": {"electrons_per_atom": 0.8, "centre_eV": -2.95, "lower_mark_eV": -4.4, "upper_mark_eV": -1.6}, "O 2p": {"electrons_per_atom": 5.2, "centre_eV": -1.76, "lower_mark_eV": -3.8, "upper_mark_eV": -0.8}}, "shares_within_0.3_eV_of_the_valence_band_top_percent": {"O 2p": 92, "the rest": 7}, "shares_within_0.3_eV_of_the_conduction_band_bottom_percent": {"In 5s": 28, "O 2p": 15, "In 5p": 10, "Sr 4d": 7, "the rest": 40}, "shares_of_the_highest_filled_state_percent": {"O 2p": 92, "the rest": 8}, "shares_of_the_lowest_empty_state_percent": {"In 5s": 29, "O 2p": 10, "In 5p": 8, "Sr 4d": 5, "the rest": 47}}, "structure": {"cell": {"a": 4.12, "c": 20.378}, "sites": [["Sr", "2a", 0, 0, 0], ["Sr", "4e", 0, 0, 0.1828], ["In", "4e", 0, 0, 0.3997], ["O", "4e", 0, 0, 0.2984], ["O", "8g", 0, 0.5, 0.0806]], "relaxed_in": "r²SCAN", "starting_structure": "a calculated one from the Open Quantum Materials Database"}, "ground_state": {"method": "r²SCAN", "program": "our DFT code", "energy_above_hull_meV_per_atom": 81, "magnetic_order": "none"}, "notes_on_the_results": {"notes": ["The rest of the states lies in shells that aren't named, such as most elements' outer s, or in no orbital, as between the atoms. At the conduction-band bottom it is so large that the named shells are a poor description. Most metals' empty p shells aren't projected on, so their neighbours' counts and shares take in part of that weight."]}, "run_times": {"this_property": ["Our DFT code, r²SCAN single point with density of states, 2 runs (11 atoms, 6×6×6 k-mesh, 14×14×14 k-mesh for the density of states): 13 to 20 s each on 16 vCPUs (AMD EPYC).", "Of these, the runs added for the analysis of the shells (methods run: r²SCAN) used 5.3 vCPU-minutes.", "Of these, the runs added for the analysis of the band edges (methods run: r²SCAN) used 3.5 vCPU-minutes.", "A calculation may also rest on runs that weren't added for it."]}}